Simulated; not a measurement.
{"formula": "Ti2Mn2Ir2GaAl", "space_group": "C222", "property": "electric field gradients and quadrupole couplings", "method": {"name": "r²SCAN", "program": "dft", "known_error": "These runs use the DFT code's usual PAW data, as the ground state did."}, "notes": ["The gradients are for atoms at rest. Vzz is the tensor's principal value of largest size. A coupling is the size of eQVzz/h, for the isotope's tabulated quadrupole moment Q (Stone, IAEA, INDC(NDS)-0833, 2021). A site's number counts its element's sites in the structure's order.", "Spin–orbit coupling is left out, which can move the gradients at and beside Ir. In our tests it moved some heavy elements' by next to nothing, and Bi's in Bi₂Se₃ by over half.", "The remaining notes are on the crystal's structure and ground state.", "r²SCAN can choose the wrong magnetic order, or give one to a crystal that really has none."], "caution": "The crystal's structure or ground state is in some doubt; see the notes after the results.", "structure": {"cell": {"a": 5.88, "b": 6.249, "c": 6.277}, "sites": [["Ti", "2a", 0, 0, 0], ["Ti", "2c", 0.5, 0, 0.5], ["Mn", "4k", 0.25, 0.25, 0.7515], ["Ir", "4k", 0.25, 0.25, 0.2539], ["Ga", "2b", 0, 0.5, 0], ["Al", "2d", 0, 0, 0.5]], "relaxed_in": "r²SCAN", "starting_structure": "a calculated one from the Open Quantum Materials Database"}, "values": {"sites": {"Ti1": {"Vzz_1e21_V_per_m2": -1.04, "asymmetry": 0.74, "isotope": "49Ti", "quadrupole_coupling_size_MHz": 6.23, "highest_NQR_line_MHz": 1.26}, "Ti2": {"Vzz_1e21_V_per_m2": 1.39, "asymmetry": 0.24, "isotope": "49Ti", "quadrupole_coupling_size_MHz": 8.32, "highest_NQR_line_MHz": 1.77}, "Mn": {"Vzz_1e21_V_per_m2": -0.47, "asymmetry": 0.17, "isotope": "55Mn", "quadrupole_coupling_size_MHz": 3.79, "highest_NQR_line_MHz": 1.13}, "Ir": {"Vzz_1e21_V_per_m2": -2.5, "asymmetry": 0.4, "Vzz_axis": "at 36° to its shortest bond (to Al)", "isotope": "191Ir", "quadrupole_coupling_size_MHz": 49.3, "highest_NQR_line_MHz": 25.3}, "Ga": {"Vzz_1e21_V_per_m2": -1.57, "asymmetry": 0.09, "isotope": "69Ga", "quadrupole_coupling_size_MHz": 6.49, "highest_NQR_line_MHz": 3.25}, "Al": {"Vzz_1e21_V_per_m2": -0.4, "asymmetry": 0.15, "isotope": "27Al", "quadrupole_coupling_size_MHz": 1.4, "highest_NQR_line_MHz": 0.419}}}, "ground_state": {"method": "r²SCAN", "program": "dft", "energy_above_hull_meV_per_atom": 13, "magnetic_order": "antiferromagnetic"}, "notes_on_the_results": {"notes": ["By Löwdin's projections in the DFT code, Ir's d orbitals hold 8.06 electrons, and dxy + dx²−y² − (dxz + dyz)/2 − dz² is +0.01, with z along the axis of Vzz. These counts move charge from anions to cations, so they compare only between sites with like neighbours, and to about 0.03 electron. A positive imbalance makes Vzz more positive, but uneven p orbitals, which aren't counted, often outweigh it.", "The gradient at Ir is less sure than the known error says.", "The gradients are those of the magnetic state, whose order, uneven filling of the orbitals or slight distortion can give a site a gradient or an asymmetry that the structure's symmetry forbids. Where it makes a site's atoms differ, the largest is given. Vzz runs from −1.04 to −0.59 at Ti1, from +1.04 to +1.39 at Ti2, from −1.57 to −1.49 at Ga and from −0.40 to −0.37 at Al. An NQR line leaves out the hyperfine field of that order, which would split it.", "The remaining notes are on the crystal's structure and ground state.", "The crystal's relaxation began in space group P-4m2 with 8 atoms in the primitive cell, and didn't keep that symmetry.", "The ground state's band edges weren't searched for again with spin–orbit coupling, so its gap with that may be too wide.", "Calculated moments can open a gap as narrow as this crystal's in one that is really a metal, as r²SCAN's do in TaSe₂, though a real gap may also be wider."]}, "run_times": {"this_property": ["r²SCAN single point with electric field gradients (32 atoms, 192 k-points, spin-polarised): 5.8 min on 16 vCPUs (Intel Xeon).", "r²SCAN single point (32 atoms, 192 k-points, spin-polarised): 2.3 min on 16 vCPUs (AMD EPYC).", "Together these used 2.2 vCPU-hours."]}}